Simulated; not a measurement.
{"formula": "Mg3Ag12Al", "space_group": "P4/mmm", "property": "Bader charges", "method": {"name": "r²SCAN, with Bader's analysis of the density", "program": "our DFT code", "known_error": "In our tests on over 100 crystals, our DFT code's and VASP's mean charges of an element differed by 0.01 e in the median, and by about 0.3 e at most, in perchlorates, where our DFT code's match a calculation with all the electrons."}, "notes": ["Sites are numbered by element in the order of the structure's list, and are given only where an element's atoms differ by 0.05 e or more.", "A Bader charge is not an oxidation state: in a salt it's usually smaller, and in an alloy it also counts how the atoms share the space.", "Our own script averages the atoms' charges, and gives any maximum of the density on a bond between two like atoms of a non-metal or metalloid to those atoms.", "Electrons between the atoms, as in an electride, count as an atom's unless the density has a maximum there."], "structure": {"cell": {"a": 4.123, "c": 16.256}, "sites": [["Mg", "1a", 0, 0, 0], ["Mg", "2g", 0, 0, 0.2522], ["Ag", "1c", 0.5, 0.5, 0], ["Ag", "1d", 0.5, 0.5, 0.5], ["Ag", "2h", 0.5, 0.5, 0.2524], ["Ag", "4i", 0, 0.5, 0.126], ["Ag", "4i", 0, 0.5, 0.3791], ["Al", "1b", 0, 0, 0.5]], "relaxed_in": "r²SCAN", "starting_structure": "a calculated one from the Alexandria database"}, "values": {"mean_charges_e": {"Mg": 1.57, "Ag": -0.47, "Al": 0.98}, "charges_of_unlike_sites_e": {"Ag1": -0.52, "Ag2": -0.27, "Ag3": -0.52, "Ag4": -0.53, "Ag5": -0.44}, "mean_basin_volumes_Å3": {"Mg": 6.2, "Ag": 20.5, "Al": 12.2}}, "ground_state": {"method": "r²SCAN", "program": "our DFT code", "energy_above_hull_meV_per_atom": 15, "magnetic_order": "none"}, "run_times": {"this_property": ["Our DFT code, r²SCAN single point with Bader charges (16 atoms, 768 k-points): 46 s on 16 vCPUs (Intel Xeon)."]}}